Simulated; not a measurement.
{"formula": "Na5Tb4Si4O16F", "space_group": "I-4", "property": "band gap", "method": {"name": "HSE06, without phonons or spin–orbit coupling", "program": "our DFT code"}, "notes": ["HSE06's band edges were sought on its k-mesh, at points where the ground state's bands lie at or near their edges, and where its own levels pointed to a narrower gap. So a place that symmetry doesn't fix is usually taken from those bands, and is only rough.", "Real 4f levels can lie within the gap, and absorb light below it.", "Coordinates of k are in the reciprocal axes of the conventional cell.", "The remaining notes are on the crystal's structure and ground state.", "Tb is calculated as trivalent, with its 4f electrons held in the core, so their moment and levels are left out. Its PAW file is pslibrary's, regenerated with an added f projector that was set by agreement with VASP."], "values": {"band_gap_eV": 6.62, "gap_type": "indirect", "valence_top_at": "near k = (0, 0, 0.18)", "conduction_bottom_at": "Γ", "least_direct_gap_eV": 6.67, "least_direct_gap_at": "Γ"}, "structure": {"cell": {"a": 11.59, "c": 5.411}, "sites": [["Na", "2a", 0, 0, 0], ["Na", "8g", 0.0891, 0.3945, 0.4889], ["Tb", "8g", 0.1157, 0.8177, 0.4761], ["Si", "8g", 0.1036, 0.2471, 0.9891], ["O", "8g", 0.0339, 0.208, 0.7416], ["O", "8g", 0.0486, 0.1853, 0.2313], ["O", "8g", 0.1092, 0.3869, 0.0191], ["O", "8g", 0.2032, 0.7644, 0.0657], ["F", "2b", 0, 0, 0.5]], "relaxed_in": "r²SCAN", "starting_structure": "a calculated one from the Materials Project"}, "ground_state": {"method": "r²SCAN", "program": "our DFT code", "energy_above_hull_meV_per_atom": 0, "band_gap_eV": 5.62, "magnetic_order_without_4f_moments": "none"}, "notes_on_the_results": {"notes": ["At their nearest, the two edges' k-points lie 0.21 Å⁻¹ apart.", "The remaining notes are on the crystal's structure and ground state.", "Tb's filled 4f level can really lie above the anions' bands, and narrow the gap greatly. Tb₂O₃'s measured optical gap is 3.8 eV (quoted by Gillen et al., arXiv:1208.0503), while in our test HSE06 gave 5.1 with Tb's 4f shell frozen."], "on_the_method": {"known_error": "In our tests on 19 crystals other than halides to which it gave over 6 eV, HSE06 missed the measured gap, mostly an edge of absorption, by 0.65 eV on average, and was usually too narrow."}}, "run_times": {"this_property": ["Our DFT code, HSE06 single point with band energies (30 atoms, 24 k-points, bands at 2 k-points): 2.0 min on 16 vCPUs (AMD EPYC)."]}}